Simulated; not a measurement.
{"formula": "ZrRh3", "space_group": "Pm-3m", "property": "sound speeds, the Debye temperature, and rough estimates of the thermal conductivity", "method": {"name": "Christoffel's equation for sound, starting from the crystal as relaxed in revPBE", "program": "dft", "run_in": "revPBE", "by_quantity": ["Debye temperature, longitudinal speed of sound, transverse speed of sound: revPBE, from the elastic constants"], "in_general": "The elastic constants, from strained cells in the ground state's own method, give the speeds and the Debye temperature. Cahill's model gives the conductivity of a glass, and Slack's formula a rough one for the crystal, with no scattering calculated and the anharmonicity guessed from Poisson's ratio. In our test on 51 measured crystals, with r²SCAN's elastic constants, Slack's was typically off by a factor of 2.6, either way. The ground state's own program gives the stresses. Our own scripts fit the elastic constants to them, and apply the published formulas."}, "values": {"longitudinal_sound_speed_of_a_polycrystal_in_km/s": 5.72, "shear_sound_speed_of_a_polycrystal_in_km/s": 3.2, "Debye_mean_of_the_sound_speeds_in_km/s": 3.54, "highest_sound_speed_in_any_direction_in_km/s": 6.03, "lowest_sound_speed_in_any_direction_in_km/s": 2.68, "acoustic_impedance_of_a_polycrystal_in_MRayl": 60.6, "Debye_temperature_from_the_elastic_constants_in_K": 421, "least_lattice_thermal_conductivity_at_300_K_by_Cahill's_model_in_W/(m_K)": 0.95, "lattice_thermal_conductivity_at_300_K_by_Slack's_formula_in_W/(m_K)": null}, "structure": {"cell": {"a": 3.973}, "sites": [["Zr", "1a", 0, 0, 0], ["Rh", "3c", 0, 0.5, 0.5]], "relaxed_in": "revPBE", "starting_structure": "a measured one from the Crystallography Open Database"}, "notes_on_the_results": {"notes": ["Sound, from the elastic constants by the DFT code's revPBE: in a polycrystal 5.72 km/s lengthwise and 3.20 in shear, from a bulk modulus of 202 GPa, a shear modulus of 108 GPa and a density of 10.59 g/cm³. Its acoustic impedance is 60.6 MRayl.", "The three waves' speeds in km/s are 5.36, 3.59 and 3.59 along a. Over all directions they range from 2.68 to 6.03.", "Debye temperature: 421 K, from a mean speed of 3.54 km/s, which is over the single crystal's directions and weights the slowest waves most.", "Cahill's model gives 0.95 W/(m K) at 300 K for the conductivity that its lattice would have as a glass, which is roughly the least that it could have.", "In revPBE it is a metal, whose electrons carry and scatter heat, so Slack's estimate is left out."]}, "run_times": {"this_calculation": ["revPBE relaxation in a fixed cell for the elastic constants, 2 runs (4 atoms, 19×19×19 k-mesh, 1 step): 7 to 10 s each on 16 vCPUs."]}}